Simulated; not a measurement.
{"formula": "Rb6PbCl8", "space_group": "R-3", "property": "relaxed structure and formation energy", "method": {"name": "r²SCAN+rVV10", "program": "our DFT code"}, "notes": ["A learned potential took the relaxation's first steps, and DFT finished it. No distortion of lower symmetry was looked for, except any that an order of spins or orbitals brings, so the crystal may be unstable against one.", "The values with spin–orbit coupling rest on a further run, with no atom moved. All the others leave it out. In our tests on six compounds, our DFT code and VASP differed by 0.01 eV per atom on average in the coupling's effect on the formation energy.", "The hull is built from a list of measured and predicted phases of these elements, in the same method. Most of those were relaxed by a learned potential and then loosely by DFT, which in a few left the potential's cell as it was.", "Without spin–orbit coupling, which lowers free atoms of Tl, Pb, Bi and Po, the cohesive energy is too high.", "A label such as Cl1 counts that element's sites, in the structure's order.", "The formation energy is relative to bcc Rb, fcc Pb and Cl₂ molecules.", "Our list of phases has no other structure of this formula, so none was compared.", "Without spin–orbit coupling, the gap in r²SCAN+rVV10 of a halide of Tl or Pb is typically about 10% too narrow.", "With spin–orbit coupling a gap in r²SCAN+rVV10 is usually too narrow, so it needn't be nearer the real one than the gap without."], "structure": {"cell": {"a": 9.51, "c": 19.15}, "sites": [["Rb", "18f", 0.0156, 0.4044, 0.9199], ["Pb", "3a", 0, 0, 0], ["Cl", "6c", 0, 0, 0.3414], ["Cl", "18f", 0.0085, 0.2549, 0.0853]], "relaxed_in": "r²SCAN+rVV10", "before_relaxation": {"source": "a calculated one from the Alexandria database", "space_group": "R-3", "cell": {"a": 9.731, "c": 19.635}, "sites": [["Rb", "18f", 0.0191, 0.4071, 0.9201], ["Pb", "3a", 0, 0, 0], ["Cl", "6c", 0, 0, 0.3403], ["Cl", "18f", 0.0113, 0.2484, 0.0845]]}}, "values": {"formation_energy_eV_per_atom": -2.105, "energy_above_hull_meV_per_atom": 27, "cohesive_energy_eV_per_atom": 3.34, "band_gap_eV": 4.88, "gap_is_direct": false, "least_direct_gap_eV": 4.92, "density_g_per_cm3": 3.33, "volume_Å3_per_atom": 33.33, "magnetic_order": "none", "formation_energy_with_spin_orbit_eV_per_atom": -2.085, "band_gap_with_spin_orbit_eV": 4.03, "least_direct_gap_with_spin_orbit_eV": 4.07, "dimensions_of_bonding": 3, "is_polar": false, "nearest_neighbours_Å": {"Pb–Cl": 2.89, "Rb–Cl": 3.26}, "neighbours": {"Rb": "7 Cl at 3.26 to 3.46 Å", "Pb": "6 Cl at 2.89 Å [PbCl₆ octahedron]", "Cl1": "6 Rb (3 at 3.27 and 3 at 3.34 Å)", "Cl2": "1 Pb at 2.89 Å and 5 Rb at 3.26 to 3.46 Å"}, "shortest_distances_of_other_pairs_Å": {"Rb–Rb": 3.65}, "lowest_mixture_of_other_formulas": [{"formula": "Rb3PbCl5", "space_group": "Pnma", "share_of_atoms": 0.6, "formation_energy_eV_per_atom": -2.031, "structure_is_from": "the Materials Project"}, {"formula": "RbCl", "space_group": "Pm-3m", "share_of_atoms": 0.4, "formation_energy_eV_per_atom": -2.282, "structure_is_from": "the Materials Project"}], "energy_above_that_mixture_meV_per_atom": 27}, "notes_on_the_results": {"notes": ["The RbCl in the mixture lies 5 meV per atom below its usual form, which is in space group Fm-3m (COD 9009736).", "The relaxed crystal is itself among the listed phases, one from Alexandria.", "No moments survive from a start with parallel spins.", "The band gap is indirect, from the zone-boundary point k = (0, 0, 1.5) to the zone-boundary point k = (0.5, 0, 0.5). The least direct gap lies at the zone-boundary point k = (0, 0, 1.5). Here k is in the reciprocal axes of the conventional cell."], "on_the_method": {"known_error": "On compounds with a large volume per atom in our tests, it missed measured formation enthalpies by 0.06 eV per atom and volumes by 1.7% on average. Its competing phases and elements may have used any of our builds. Put on one zero, their energies agreed within 0.13 meV per atom in nine of ten, but about one magnetic run in fifty ended in another state."}}, "run_times": {"relaxation_and_ground_state": ["The learned potential PET-MAD, first guess at the structure, which DFT may not use (15 atoms): 11 s on 4 vCPUs (Intel Xeon).", "Our DFT code, r²SCAN+rVV10 single point, 2 runs (15 atoms): 15 s (16 k-points) and 27 s (3×3×3 k-mesh, spin-polarised) on 4 vCPUs (Intel Xeon).", "Our DFT code, r²SCAN+rVV10 single point (15 atoms, 80 k-points): 10 s on 16 vCPUs (Intel Xeon).", "Our DFT code, r²SCAN+rVV10 relaxation (15 atoms, 3×3×3 k-mesh, 5 steps): 7 s on 16 vCPUs (AMD EPYC).", "Our DFT code, r²SCAN+rVV10 single point with band energies, 2 runs (15 atoms, 3×3×3 k-mesh): 12 s (bands at 44 k-points) and 13 s (bands at 34 k-points) on 16 vCPUs (Intel Xeon).", "Our DFT code, r²SCAN+rVV10+SOC single point with band energies, 2 runs (15 atoms, 16 k-points): 11 s (with a search for the band edges over many further k-points) and 19 s (bands at 10 k-points) on 16 vCPUs (Intel Xeon).", "Together these used 23 vCPU-minutes."]}}